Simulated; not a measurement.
{"formula": "W2O2(PO4)(P2O7)", "space_group": "P2_1/c", "property": "effective masses", "method": {"name": "r²SCAN+U without spin–orbit coupling or phonons, as the bare bands' conductivity masses, averaged over each edge's carriers at 300 K", "program": "The DFT code and BoltzTraP2 26.3.1"}, "notes": ["A carrier's mass is the harmonic mean over directions.", "The distance to the next band is the least at one k-point, among the states within 0.1 eV of the edge.", "Spin–orbit coupling on its heavy atoms can change the masses markedly.", "The moments are held in their order, which a real crystal may have lost at 300 K. Another order, even of nearly the same energy, can halve or double a heavy mass.", "Values are capped at 50 mₑ. A heavier mass is only rough, and the interpolation's noise can make it far too light.", "These masses can depend strongly on the U, and with the same U two codes differed by a quarter in one of our tests. Real carriers in such a crystal may hop as small polarons, which are left out.", "Coordinates of k are in the reciprocal axes of the conventional cell.", "The remaining notes are on the crystal's structure and ground state.", "The gap in r²SCAN+U may be too narrow, but a U on Mo or W can also open a gap in a crystal that is really a metal.", "The magnetic orders were compared without spin–orbit coupling, which is strong on W, and can change which is lowest.", "r²SCAN+U can choose the wrong magnetic order, or give one to a crystal that really has none.", "A U can give moments to a compound with one d electron that really has none, as it does the metal SrVO₃, and VO₂, whose ions really pair."], "caution": "Some of these results are doubtful; see the notes after them.", "values": {"electron_mass_mₑ": 7.3, "electron_masses_by_direction_mₑ": {"along c": 2.5, "normal to the bc plane": "over 50", "along b": "over 50"}, "electron_density_of_states_mass_mₑ": 11, "effective_density_of_conduction_states_at_300_K_per_cm3": 9.5e+20, "conduction_bottom_at": "zone-boundary point k = (0.5, 0, −0.5)", "distance_to_the_next_conduction_band_of_its_spin_eV": 0.0, "hole_mass_mₑ": 5.8, "hole_masses_by_direction_mₑ": {"along c": 2.0, "normal to the bc plane": "over 50", "along b": "over 50"}, "hole_density_of_states_mass_mₑ": 7.9, "effective_density_of_valence_states_at_300_K_per_cm3": 5.6e+20, "valence_top_at": "Γ", "distance_to_the_next_valence_band_of_its_spin_eV": 0.0}, "structure": {"cell": {"a": 9.817, "b": 18.874, "c": 6.346, "beta": 107.18}, "sites": [["W", "4e", 0.0652, 0.1629, 0.3912], ["W", "4e", 0.3861, 0.6273, 0.8165], ["P", "4e", 0.0391, 0.6737, 0.6555], ["P", "4e", 0.2995, 0.5901, 0.2697], ["P", "4e", 0.3081, 0.0346, 0.5132], ["O", "4e", 0.0401, 0.1476, 0.6881], ["O", "4e", 0.0459, 0.1494, 0.0725], ["O", "4e", 0.0734, 0.7475, 0.1736], ["O", "4e", 0.1453, 0.6067, 0.2113], ["O", "4e", 0.1606, 0.0652, 0.4339], ["O", "4e", 0.185, 0.6332, 0.7166], ["O", "4e", 0.2121, 0.2138, 0.4622], ["O", "4e", 0.3224, 0.5076, 0.2387], ["O", "4e", 0.3446, 0.5152, 0.8534], ["O", "4e", 0.3778, 0.6279, 0.1232], ["O", "4e", 0.3819, 0.6038, 0.5124], ["O", "4e", 0.4178, 0.0948, 0.587], ["O", "4e", 0.4233, 0.7141, 0.8144]], "relaxed_in": "r²SCAN+U (U = 3 eV on W)", "starting_structure": "a calculated one from the Materials Project"}, "ground_state": {"method": "r²SCAN+U", "program": "dft", "energy_above_hull_meV_per_atom": 4, "magnetic_order": "antiferromagnetic"}, "notes_on_the_results": {"notes": ["Electrons, whose edge lies at the zone-boundary point k = (0.5, 0, −0.5): 2.46 mₑ along c, 630 normal to the bc plane and 1500 along b, with a harmonic mean of 7.34. Their density-of-states mass, with all bands and valleys, is 11.3 mₑ. Two bands of one spin meet at the edge, to within 5 meV.", "Holes, whose edge lies at Γ: 1.96 mₑ along c, 120 normal to the bc plane and 3300 along b, with a harmonic mean of 5.78. Their density-of-states mass, with all bands and valleys, is 7.88 mₑ. Two bands of one spin meet at the edge, to within 5 meV."], "on_the_method": {"known_error": "We have no test on magnets or on bands as narrow as its electrons' and holes', whose masses depend strongly on the functional and the U, and whose real carriers often hop as small polarons."}}, "run_times": {"this_property": ["r²SCAN+U single point with band energies, 4 runs (72 atoms, 48 k-points, spin-polarised): from 3.5 min (bands at 24 k-points) to 30 min (bands at 320 k-points) on 16 vCPUs (Intel Xeon), summing to 79 min.", "BoltzTraP2, band interpolation and Boltzmann transport (72 atoms, 12 bands, 129 irreducible k-points): 3 s on 4 vCPUs (Intel Xeon).", "Together these used 21 vCPU-hours."]}}